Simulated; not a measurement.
{"formula": "Sc5HfRh4", "space_group": "P4/mmm", "property": "Bader charges", "method": {"name": "r²SCAN, with Bader's analysis of the density", "program": "our DFT code", "known_error": "In our tests on over 100 crystals, our DFT code's and VASP's mean charges of an element differed by 0.01 e in the median, and by about 0.3 e at most, in perchlorates, where our DFT code's match a calculation with all the electrons."}, "notes": ["Sites are numbered by element in the order of the structure's list, and are given only where an element's atoms differ by 0.05 e or more.", "A Bader charge is not an oxidation state: in a salt it's usually smaller, and in an alloy it also counts how the atoms share the space.", "Our own script averages the atoms' charges, and gives any maximum of the density on a bond between two like atoms of a non-metal or metalloid to those atoms.", "Electrons between the atoms, as in an electride, count as an atom's unless the density has a maximum there.", "The values leave out spin–orbit coupling."], "caution": "The crystal's structure or ground state is in some doubt; see the notes after the results.", "values": {"mean_charges_e": {"Sc": 1.5, "Hf": -0.82, "Rh": -1.66}, "charges_of_unlike_sites_e": {"Sc1": 1.57, "Sc2": 1.57, "Sc3": 1.38, "Rh1": -1.58, "Rh2": -1.75}, "mean_basin_volumes_Å3": {"Sc": 10.8, "Hf": 29.7, "Rh": 23.8}}, "structure": {"cell": {"a": 3.212, "c": 17.3}, "sites": [["Sc", "1a", 0, 0, 0], ["Sc", "2g", 0, 0, 0.186], ["Sc", "2g", 0, 0, 0.3711], ["Hf", "1d", 0.5, 0.5, 0.5], ["Rh", "2h", 0.5, 0.5, 0.0929], ["Rh", "2h", 0.5, 0.5, 0.2782]], "relaxed_in": "r²SCAN", "starting_structure": "a calculated one from the Alexandria database"}, "ground_state": {"method": "r²SCAN", "program": "our DFT code", "energy_above_hull_meV_per_atom": 39, "magnetic_order": "antiferromagnetic", "kind_of_order_is_decided_in_this_method": false}, "notes_on_the_results": {"notes": ["The remaining notes are on the crystal's structure and ground state.", "The magnetic order is undecided, since the lowest states are too close to rank with confidence. Only some starts reach its moments, and DFT often gives such a metal moments that the real one lacks, so this one's may not be real."]}, "run_times": {"this_property": ["Our DFT code, r²SCAN single point with Bader charges, 2 runs (20 atoms, 256 k-points, spin-polarised): 1.8 to 1.9 min each on 16 vCPUs (AMD EPYC)."]}}